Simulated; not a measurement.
{"formula": "LaCr2Al20", "space_group": "Fd-3m", "property": "pair of antisites", "of": {"defect": "Al and Cr on each other's sites", "charge": 0}, "method": {"name": "r²SCAN supercell, relaxed in a fixed cell", "program": "dft", "known_error": "It wasn't checked against measurement; in our tests larger cells changed it by up to 0.52 eV, and may change it by more where the two atoms aren't neighbours or leave their sites."}, "notes": ["Two nearby atoms of unlike elements, from among Al, Cr and La, were exchanged in a ferromagnetic supercell of 92 atoms that repeats every 10.2 Å, and all atoms were relaxed in the fixed cell.", "An element's sites are numbered in the order in which the structure lists them.", "The remaining notes are on the crystal's structure and ground state.", "r²SCAN puts the magnetic metals Cr, Fe and Co too low in energy beside many of their compounds, so one that has been made can seem unstable, most of all where that element is among its competing phases.", "r²SCAN can give a metal moments that are too large, or that the real one lacks, and can choose the wrong order."], "values": {"energy_to_exchange_two_nearby_atoms_eV": 1.59}, "structure": {"origin_choice": 2, "cell": {"a": 14.443}, "sites": [["La", "8a", 0.125, 0.125, 0.125], ["Cr", "16d", 0.5, 0.5, 0.5], ["Al", "16c", 0, 0, 0], ["Al", "48f", 0.4894, 0.125, 0.125], ["Al", "96g", 0.0579, 0.0579, 0.3277]], "relaxed_in": "r²SCAN", "starting_structure": "a measured one from the Crystallography Open Database"}, "ground_state": {"method": "r²SCAN", "program": "dft", "energy_above_hull_meV_per_atom": 4, "magnetic_order": "ferromagnetic"}, "notes_on_the_results": {"notes": ["The cheapest pair is Al3–Cr (2.76 Å), whose exchange takes 1.59 eV.", "The mean distance to the atoms that were nearest to each site goes from 2.79 to 2.74 Å with Cr on Al3's site (9 Al) and from 2.66 to 2.67 Å with Al on Cr's site (11 Al and 1 Cr, which end at 2.57 to 2.81 Å).", "The exchanged atoms' moments: Cr −2.9 μB, against +1.8 on its own site. Each is counted in a sphere whose size follows the atom's shortest bond, so part of a change can come from that. It changes the crystal's net moment by −5.45 μB.", "A learned potential (PET-OMat) gave DFT its first guesses, and found no other low minimum by pushing the atoms around this pair, leaving aside any in which it goes back. Also relaxed: Al1–La (3.13 Å), 0.01 eV higher; Al2–Cr (2.56 Å), 0.03 eV higher. Further pairs were relaxed only with that potential, which puts Al3–La (3.23 Å), Al1–Cr (5.11 Å), Al2–La (5.26 Å) and 2 more higher, though it can misrank them."]}, "run_times": {"this_property": ["The learned potential PET-OMat, relaxations of a supercell with an antisite pair (92 atoms, 8 defect positions): 53 s on 16 vCPUs (AMD EPYC).", "r²SCAN relaxation in a fixed cell, 5 runs (92 atoms, 18 k-points, spin-polarised, 4 steps): 62 s to 5.5 min each on 16 vCPUs, summing to 15 min.", "r²SCAN single point, 7 runs (spin-polarised): from 28 s (46 atoms, 36 k-points) to 12 min (92 atoms, 96 k-points) on 16 vCPUs, summing to 28 min.", "Together these used 12 vCPU-hours.", "Its runs, timed or not, include those on the perfect crystal."]}}